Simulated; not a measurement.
{"formula": "LiSrPuSe3", "space_group": "P2_1/m", "property": "relaxed structure and formation energy", "method": {"name": "r²SCAN+rVV10", "program": "dft", "known_error": "On compounds of Pa to Cm in our tests, with or without rVV10, it missed over 50 measured formation enthalpies by 0.07 to 0.08 eV per atom and 147 volumes by 2.2% on average."}, "notes": ["A learned potential took the relaxation's first steps, and DFT finished it. No distortion of lower symmetry was looked for, except any that an order of spins or orbitals brings, so the crystal may be unstable against one.", "The values with spin–orbit coupling rest on a further run, with no atom moved and the spins started along c. All the others leave it out. With Pa to Cm we haven't tested the coupling's effect on the formation energy against measurement, and it can differ much between functionals and between programs.", "The hull is built from a list of measured and predicted phases of these elements, in the same method. Most of those were relaxed by a learned potential and then loosely by DFT, which in a few left the potential's cell as it was.", "In our tests the cohesive energies of Th to Cm missed by up to 1 eV per atom.", "The density takes Pu's mass number as 244.", "A label such as Se1 counts that element's sites, in the structure's order.", "Our list of phases has no other structure of this formula, so none was compared.", "A partly filled 5f shell has several states in r²SCAN, and a calculation can end in one that is up to 0.1 eV per atom above the lowest, with another gap and another ranking of the magnetic orders.", "The moments on plutonium are the spins alone, without the orbital moment, which opposes the spin and is usually as large or larger. The real moments on plutonium, and their order, may be quite different, or they may vanish. With five 5f electrons plutonium's real moment is about 1 μB at most, and with six it is zero, so a larger spin here doesn't mean a larger real moment.", "Plutonium has no stable isotope, so this crystal is radioactive.", "r²SCAN+rVV10 can choose the wrong magnetic order, or give one to a crystal that really has none."], "caution": "Some of these results are doubtful; see the notes after them.", "structure": {"cell": {"a": 8.655, "b": 4.213, "c": 8.989, "beta": 102.29}, "sites": [["Li", "2e", 0.0859, 0.25, 0.0854], ["Sr", "2e", 0.1836, 0.25, 0.7338], ["Pu", "2e", 0.6689, 0.25, 0.6666], ["Se", "2e", 0.1064, 0.25, 0.3674], ["Se", "2e", 0.5665, 0.25, 0.3327], ["Se", "2e", 0.7895, 0.25, 0.9925]], "relaxed_in": "r²SCAN+rVV10", "before_relaxation": {"source": "a calculated one from the Alexandria database", "space_group": "P2_1/m", "cell": {"a": 8.699, "b": 4.206, "c": 9.051, "beta": 102.82}, "sites": [["Li", "2e", 0.0858, 0.25, 0.0857], ["Sr", "2e", 0.1862, 0.25, 0.7344], ["Pu", "2e", 0.6694, 0.25, 0.6634], ["Se", "2e", 0.1075, 0.25, 0.3676], ["Se", "2e", 0.5611, 0.25, 0.3342], ["Se", "2e", 0.7865, 0.25, 0.991]]}}, "values": {"formation_energy_eV_per_atom": -1.909, "energy_above_hull_meV_per_atom": 49, "cohesive_energy_eV_per_atom": 4.47, "band_gap_eV": 0.49, "gap_is_direct": false, "least_direct_gap_eV": 0.6, "density_g_per_cm3": 5.97, "volume_Å3_per_atom": 26.69, "magnetic_order": "ferromagnetic", "kind_of_order_is_decided_in_this_method": false, "net_moment_μB_per_formula_unit": 5.0, "formation_energy_with_spin_orbit_eV_per_atom": -1.895, "band_gap_with_spin_orbit_eV": 0.52, "dimensions_of_bonding": 3, "is_polar": false, "nearest_neighbours_Å": {"Li–Se": 2.5, "Pu–Se": 2.89, "Sr–Se": 3.17}, "neighbours": {"Li": "4 Se (1 at 2.50, 1 at 2.52 and 2 at 2.53 Å) [LiSe₄ tetrahedron, angles 101 to 113°]", "Sr": "7 Se at 3.17 to 3.25 Å", "Pu": "6 Se (1 at 2.89, 4 at 2.93 and 1 at 2.94 Å) [PuSe₆ octahedron, angles 87 to 96°]", "Se1": "1 Li at 2.50 Å, 2 Pu at 2.93 Å and 3 Sr (1 at 3.22 and 2 at 3.25 Å)", "Se2": "3 Pu (2 at 2.93 and 1 at 2.94 Å) and 2 Sr at 3.17 Å", "Se3": "3 Li (1 at 2.52 and 2 at 2.53 Å), 1 Pu at 2.89 Å and 2 Sr at 3.21 Å"}, "shortest_distances_of_other_pairs_Å": {"Li–Li": 2.84, "Li–Sr": 3.44, "Li–Pu": 3.45}, "lowest_mixture_of_other_formulas": [{"formula": "SrPu2Se4", "space_group": "I-42d", "share_of_atoms": 0.583, "formation_energy_eV_per_atom": -2.066, "structure_is_by_analogy": true}, {"formula": "Li2Se", "space_group": "Fm-3m", "share_of_atoms": 0.25, "formation_energy_eV_per_atom": -1.42, "structure_is_from": "the Materials Project"}, {"formula": "SrSe", "space_group": "Fm-3m", "share_of_atoms": 0.167, "formation_energy_eV_per_atom": -2.388, "structure_is_from": "the Materials Project"}], "energy_above_that_mixture_meV_per_atom": 49}, "notes_on_the_results": {"notes": ["Another state ties with parallel spins, which are shown by convention.", "Through its 4 Se, Li shares edges with 2 Li, 3 Sr and 2 Pu, and corners with 2 Li (Li–Se–Li 113°), 3 Sr and 1 Pu. Through its 7 Se, Sr shares faces with 2 Sr, edges with 3 Li, 2 Sr and 4 Pu, and corners with 3 Li and 6 Pu. Through its 6 Se, Pu shares edges with 2 Li, 4 Sr and 4 Pu, and corners with 1 Li and 6 Sr.", "The formation energy is relative to bcc Li, fcc Sr (ferromagnetic in r²SCAN+rVV10, unlike the real metal; the moments lower that metal by about 8 meV per Sr atom), distorted δ-Pu (not its usual form, antiferromagnetic in r²SCAN+rVV10, unlike the real metal) and trigonal Se.", "The magnetic order is undecided, since the lowest states are too close to rank with confidence.", "The band gap is indirect, from the zone-boundary point k = (0, 0, 0.5) to a point near k = (0.5, 0.46, −0.5). Both edges of the gap belong to the majority spin. The least direct gap within one spin lies at a point near k = (0.02, 0, −0.15). r²SCAN puts the filled 5f levels of plutonium too high and the empty ones too low, so the real gap may be much wider than r²SCAN's. Here k is in the reciprocal axes of the conventional cell.", "Spin–orbit coupling changes the gap by at most a third, and on average narrows the direct gaps by under a third of the least one, so the bands are taken not to be inverted by it."]}, "run_times": {"relaxation_and_ground_state": ["The learned potential PET-OMat, first guess at the structure, which DFT may not use (12 atoms): 8 s on 4 vCPUs (Intel Xeon).", "r²SCAN+rVV10 single point, 5 runs (12 atoms, spin-polarised): from 2.6 min (36 k-points) to 5.7 min (36 k-points, light settings) on 4 vCPUs (Intel Xeon), summing to 18 min.", "r²SCAN+rVV10 single point, 12 runs (spin-polarised): from 21 s (24 atoms, 24 k-points, light settings) to 14 min (24 atoms, 72 k-points) on 16 vCPUs, summing to 33 min.", "r²SCAN+rVV10 relaxation, 2 runs (spin-polarised): 75 s (24 atoms, 36 k-points, 2 steps) and 5.0 min (12 atoms, 72 k-points, 6 steps) on 16 vCPUs.", "r²SCAN+rVV10 single point with band energies, 4 runs (12 atoms, spin-polarised): from 64 s (36 k-points, bands at 21 k-points) to 4.8 min (144 k-points, bands at 33 k-points) on 16 vCPUs (Intel Xeon), summing to 12 min.", "r²SCAN+rVV10+SOC single point with band energies, 2 runs (12 atoms, 36 k-points): 3.2 min (bands at 21 k-points) and 14 min (with a search for the band edges over many further k-points) on 16 vCPUs (Intel Xeon).", "Together these used 20 vCPU-hours."]}}